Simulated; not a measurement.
{"formula": "MgZnO2", "space_group": "I-42d", "property": "shifts of the vibrations at Γ with pressure", "method": {"name": "harmonic modes at Γ, from force constants by perturbation theory in r²SCAN, in cells with 2% less and more volume, with the shape and atoms relaxed", "program": "The DFT code, with our own scripts for the modes and their slopes", "known_error": "In our tests on 14 insulators without moments, half of 62 measured slopes, all under 10 cm⁻¹ per GPa, were met within 0.4, and nine in ten within 1.1."}, "notes": ["A Grüneisen parameter is −d ln ν/d ln V, and a slope is that times the frequency over the bulk modulus, both at zero pressure and 0 K.", "In our tests, two codes' Grüneisen parameters differed by up to 0.15 for lines above 170 cm⁻¹, and mostly by up to 0.4 for those from 90 to 150, and none under 90 was compared. For a line near 90 cm⁻¹ that pressure softens fast, they were −5.9 and −4.4.", "Polar modes are taken at their transverse frequencies.", "The remaining notes are on the crystal's structure and ground state.", "The gap in r²SCAN is typically 20 to 30% too narrow, by our tests."], "caution": "The crystal's structure or ground state is in some doubt; see the notes after the results.", "structure": {"cell": {"a": 4.541, "c": 9.161}, "sites": [["Mg", "4a", 0, 0, 0], ["Zn", "4b", 0, 0, 0.5], ["O", "8d", 0.2472, 0.25, 0.125]], "relaxed_in": "r²SCAN", "starting_structure": "a calculated one from the Alexandria database"}, "values": {"highest_mode_slope_cm-1_per_GPa": 7.1, "highest_mode_gruneisen_parameter": 1.75, "least_gruneisen_parameter_of_modes_from_50_cm-1": -0.5, "modes": [{"frequency_cm-1": 155, "symmetry": "E", "allowed_in": "Raman and infrared", "gruneisen_parameter": -0.5, "slope_cm-1_per_GPa": -0.5, "kinetic_energy_and_motion": "Zn 85%"}, {"frequency_cm-1": 187, "symmetry": "B1", "allowed_in": "Raman", "gruneisen_parameter": 0.29, "slope_cm-1_per_GPa": 0.4, "kinetic_energy_and_motion": "Zn 86%"}, {"frequency_cm-1": 208, "symmetry": "B2", "allowed_in": "Raman and infrared", "gruneisen_parameter": 0.24, "slope_cm-1_per_GPa": 0.4, "kinetic_energy_and_motion": "Mg 41%, Zn 39%, O 21%"}, {"frequency_cm-1": 250, "symmetry": "E", "allowed_in": "Raman and infrared", "gruneisen_parameter": 0.0, "slope_cm-1_per_GPa": 0.0, "kinetic_energy_and_motion": "Mg 45%, Zn 28%, O 27%"}, {"frequency_cm-1": 333, "symmetry": "E", "allowed_in": "Raman and infrared", "gruneisen_parameter": 0.9, "slope_cm-1_per_GPa": 2.2, "kinetic_energy_and_motion": "Mg 54%, Zn 24%, O 22%"}, {"frequency_cm-1": 405, "symmetry": "B1", "allowed_in": "Raman", "gruneisen_parameter": 0.84, "slope_cm-1_per_GPa": 2.5, "kinetic_energy_and_motion": "Mg 69%, O 18%"}, {"frequency_cm-1": 441, "symmetry": "E", "allowed_in": "Raman and infrared", "gruneisen_parameter": 1.65, "slope_cm-1_per_GPa": 5.3, "kinetic_energy_and_motion": "O 82%; stretches Zn–O"}, {"frequency_cm-1": 445, "symmetry": "B2", "allowed_in": "Raman and infrared", "gruneisen_parameter": 1.6, "slope_cm-1_per_GPa": 5.2, "kinetic_energy_and_motion": "O 80%; stretches Zn–O"}, {"frequency_cm-1": 495, "symmetry": "E", "allowed_in": "Raman and infrared", "gruneisen_parameter": 1.78, "slope_cm-1_per_GPa": 6.5, "kinetic_energy_and_motion": "O 67%, Mg 30%; stretches Mg–O and Zn–O"}, {"frequency_cm-1": 506, "symmetry": "A2", "allowed_in": "neither Raman nor infrared", "gruneisen_parameter": 1.27, "slope_cm-1_per_GPa": 4.7, "kinetic_energy_and_motion": "O 100%; stretches Mg–O"}, {"frequency_cm-1": 511, "symmetry": "A1", "allowed_in": "Raman", "gruneisen_parameter": 1.27, "slope_cm-1_per_GPa": 4.7, "kinetic_energy_and_motion": "O 100%; stretches Zn–O and Mg–O"}, {"frequency_cm-1": 537, "symmetry": "B1", "allowed_in": "Raman", "gruneisen_parameter": 1.7, "slope_cm-1_per_GPa": 6.7, "kinetic_energy_and_motion": "O 75%, Mg 24%; stretches Mg–O"}, {"frequency_cm-1": 538, "symmetry": "E", "allowed_in": "Raman and infrared", "gruneisen_parameter": 1.9, "slope_cm-1_per_GPa": 7.5, "kinetic_energy_and_motion": "O 65%, Mg 35%; stretches Mg–O"}, {"frequency_cm-1": 547, "symmetry": "A2", "allowed_in": "neither Raman nor infrared", "gruneisen_parameter": 1.23, "slope_cm-1_per_GPa": 4.9, "kinetic_energy_and_motion": "O 100%; stretches Zn–O"}, {"frequency_cm-1": 553, "symmetry": "B2", "allowed_in": "Raman and infrared", "gruneisen_parameter": 1.75, "slope_cm-1_per_GPa": 7.1, "kinetic_energy_and_motion": "O 73%, Mg 27%; stretches Mg–O"}], "bulk_modulus_GPa": 137, "percent_change_of_axes_for_1_percent_of_volume": {"a": 0.35, "c": 0.29}}, "ground_state": {"method": "r²SCAN", "program": "dft", "energy_above_hull_meV_per_atom": 69, "magnetic_order": "none"}, "notes_on_the_results": {"notes": ["A separate calculation of its harmonic spectrum, by frozen waves, found no imaginary mode at its own wavevectors.", "The remaining notes are on the crystal's structure and ground state.", "Another structure of this formula, one from the Materials Project in space group R-3m, lies 19 meV per atom below the crystal."]}, "run_times": {"this_property": ["r²SCAN relaxation in a fixed cell, 5 runs (8 atoms, 400 k-points): from 15 s (1 step) to 29 s (3 steps) on 4 vCPUs (AMD EPYC), summing to 1.7 min.", "r²SCAN DFPT Γ-point phonons with their ground state, 3 runs (8 atoms, 147 k-points): 10 to 12 s each on 16 vCPUs (AMD EPYC), summing to 33 s.", "Together these used 16 vCPU-minutes."]}}